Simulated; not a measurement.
{"material": "Hf0.5Zr0.5O2 with Si on 3.12% of the cation sites and uncompensated vacancies on 3.12% of the O sites, stress-free", "series": ["Hf0.5Zr0.5O2 with 1 Si on cation sites and n uncompensated anion vacancies, in a cell of 32 formula units, stress-free: the number n changes", "Fluorite oxides with 1 Si on cation sites and 2 uncompensated anion vacancies, in a cell of 32 formula units, stress-free: the host changes", "Hf0.5Zr0.5O2 with n Si on cation sites and 2 uncompensated anion vacancies, in a cell of 32 formula units, stress-free: the number n changes"], "method": "Plane-wave PAW DFT in our DFT code, with static nuclei, in a neutral periodic cell of 32 formula units, Zr16Hf15SiO62. Structures were searched with the learned potential PET-MAD, which also proposed the steps, and relaxed on r²SCAN+rVV10's forces at the k-point (¼, ¼, ¼). Values in r²SCAN, PBEsol and LDA are each relaxed again in that functional, on its own lattice, and HSE06's are single points on the r²SCAN+rVV10 structures. Energies, gaps and charges are taken on four k-points that include Γ, after a search for lower electronic states, which also tries spin in the main method, and in the others if the gap is narrow. A gap is between the last filled and the first empty level there, a defect's included. The smooth cutoff is centred at 570 eV, or 510 eV in HSE06. The cell's edges are free and its angles held. The polar phase's long axis is a, its polar and spacer layers alternate along b, and its polar axis is c. Space groups are those of the pure oxides. The starting state was tested for a plateau by relaxing its atoms further, towards 0.001 eV/Å, and then its cell if they moved, and any fall of over 0.5 meV per formula unit was kept. The reversed states and any minimum on a route weren't tested so. The cations are in one fixed quasi-random arrangement. Coordinations are Hoppe's effective ones, with their weighted bond lengths. The dopants' and vacancies' sites aren't searched again in the reversed state, so it can differ in energy. Uniform reversal is a climbing elastic band on which the rows of anions along c are held in step, as is the ions' net shift along a and b. The atoms are otherwise free. A barrier is its top over the starting state. That top wasn't tested for a second unstable direction, so a lower way may lie beside it. The polarisation is half the charge that a reversal moves along c, by Berry phases. Those phases, and the images' and the reversed state's energies, are at (¼, ¼, ¼). The steepest slope is the field along c at which the band's own path would run downhill throughout. Nothing is relaxed in a field, so it only estimates the intrinsic coercive field. Real films switch by nuclei and moving walls, at lower fields.", "known_errors": ["The checks against measurements give mean differences, for r²SCAN+rVV10 unless another method is named. Our marks were set beforehand. A value's is in brackets, and changes between compositions or stresses have to be within 50% of their size, with 80% going the right way.", "The polarisation by the tetragonal route, against spontaneous ones inferred from Y-doped HfO2 films: 12% off on 3 values (mark 20%). This met our marks.", "That polarisation, against √3 times the remanent one of (111) HfO2 films with Ce, Y or Zr: 2.1 times as large on 5 values (mark 20%); the changes are 46% off; 2 of 2 go the right way. This missed our marks. A remanent value counts only the part of a film that is polar and switches.", "The steepest slope of a uniform reversal's energy against its polarisation, on the route where it's least, against the coercive fields along c of (111) HfO2 films with Ce, Y or Zr: 7.7 times as large on 5 values (mark 50%). This missed our marks. Films switch by nuclei and moving walls.", "Barriers have no measured values. Other dopants weren't checked, nor the effects of vacancies or strain.", "VASP's r²SCAN+rVV10 differs by 4% on 22 barriers (of 74 meV per formula unit on average).", "In undoped crystals, on 24 barriers (of 106 meV per formula unit on average), the differences from the RPA are 5% for r²SCAN+rVV10, 7% for r²SCAN, 5% for PBEsol, 9% for LDA and 12% for HSE06.", "The free path is searched twice, the second time harder, and the lower sound one is kept. ", "Our DFT code warns that the Berry phases' mesh is coarse, but 2×2×4 k-points changed 15 polarisations by 0.3% at most.", "Another quasi-random arrangement of the dopants changed 48 uniform barriers by 11% on average, and 37 meV per formula unit at most."], "doubts": ["Some of these results are doubtful; see the notes after them."], "starting_state": {"r²SCAN+rVV10": {"a_b_c_A": [5.252, 5.02, 5.067], "volume_per_cation_site_A3": 33.39, "by_element": {"Si": {"coordination": 2.0, "bond_A": 1.793, "bader_charge_e": 0.84}, "Hf": {"coordination": 6.6, "bond_A": 2.129, "bader_charge_e": 2.71}, "Zr": {"coordination": 6.6, "bond_A": 2.142, "bader_charge_e": 2.67}, "O": {"coordination": 3.3, "bond_A": 2.127, "bader_charge_e": -1.36}}, "mean_anion_shifts_from_fluorite_A": {"tetragonal_along_a": 0.339, "polar_along_c": 0.26, "antipolar_along_c": 0.287}}, "gap_eV": {"r²SCAN+rVV10": 1.6, "HSE06": 2.15}}, "uniform_reversal": {"by the tetragonal structure": {"motion": "The threefold oxygens go back through their fluorite sites, and the same layers end polar.", "barrier_meV_per_formula_unit": {"r²SCAN+rVV10": 39.5, "r²SCAN": 36.1, "PBEsol": 39.4, "LDA": 39.8, "HSE06": 32.8}, "polarisation_uC_per_cm2": {"r²SCAN+rVV10": 51.5, "r²SCAN": 48.9, "PBEsol": 52.5, "LDA": 55.1}, "steepest_slope_as_a_field_there_and_back_MV_per_cm": {"r²SCAN+rVV10": [4.9], "r²SCAN": [8.0, 4.5], "PBEsol": [8.2, 5.7], "LDA": [10.7, 6.3]}, "reversed_state's_energy_meV_per_formula_unit": {"r²SCAN+rVV10": 18.4, "r²SCAN": 16.2, "PBEsol": 17.4, "LDA": 18.7}, "r²SCAN+rVV10": {"tetragonal_minimum": "yes", "anions'_mean_travel_against_the_cations_A": 0.522, "effective_charge_of_an_anion_over_that_travel_e": -2.12, "images": {"charge_switched_uC_per_cm2": [0.0, 1.7, 7.5, 10.8, 16.8, 22.4, 27.3, 32.6, 38.3, 41.2, 41.2, 58.5, 65.2, 71.5, 82.7, 82.5, 88.0, 93.1, 98.1, 103.0], "energy_meV_per_formula_unit": [0.0, 4.1, 9.6, 12.9, 20.6, 30.2, 36.7, 39.5, 37.5, 35.2, 35.2, 23.8, 26.6, 30.6, 33.0, 33.0, 30.2, 25.5, 20.6, 18.4], "largest_force_left_eV_per_A": 0.08}}, "top": {"r²SCAN+rVV10": {"a_b_c_A": [5.224, 5.063, 5.087], "volume_per_cation_site_A3": 33.64, "by_element": {"Si": {"coordination": 2.0, "bond_A": 1.793, "bader_charge_e": 0.7}, "Hf": {"coordination": 6.1, "bond_A": 2.115, "bader_charge_e": 2.71}, "Zr": {"coordination": 6.4, "bond_A": 2.138, "bader_charge_e": 2.69}, "O": {"coordination": 3.1, "bond_A": 2.119, "bader_charge_e": -1.36}}, "mean_anion_shifts_from_fluorite_A": {"tetragonal_along_a": 0.302, "polar_along_c": 0.093, "antipolar_along_c": 0.1}}, "gap_eV": {"r²SCAN+rVV10": 1.98, "HSE06": 2.6}}}, "with the layers changing roles": {"motion": "The spacer layers turn polar as the polar ones turn into spacers. Halfway is the Pbcn structure, or the tetragonal one where the antipolar shift vanishes.", "barrier_meV_per_formula_unit": null, "another_way": "In r²SCAN+rVV10 this band keeps an antipolar shift halfway, as the Pbcn structure does. A second band to the same state, begun by the tetragonal structure, didn't settle on a saddle. Its highest image lies at 65.6 meV per formula unit.", "polarisation_uC_per_cm2": {"r²SCAN+rVV10": 52.4, "r²SCAN": 50.3, "PBEsol": 53.2, "LDA": 55.5}, "steepest_slope_as_a_field_there_and_back_MV_per_cm": {"r²SCAN": [23.1, 13.5]}, "reversed_state's_energy_meV_per_formula_unit": {"r²SCAN+rVV10": 20.7, "r²SCAN": 19.1, "PBEsol": 18.6, "LDA": 19.9}, "no_field": "In r²SCAN+rVV10, PBEsol and LDA the band takes another way, or is too irregular for one.", "antipolar_shift_near_halfway_A": {"r²SCAN+rVV10": 0.33, "r²SCAN": 0.36, "PBEsol": 0.36, "LDA": -0.02}, "r²SCAN+rVV10": {"anions'_mean_travel_against_the_cations_A": 0.543, "effective_charge_of_an_anion_over_that_travel_e": -2.08, "images": {"charge_switched_uC_per_cm2": [0.0, 5.3, 10.4, 15.3, 21.1, 28.4, 36.1, 39.3, 43.4, 40.4, 46.4, 62.4, 68.0, 74.7, 82.0, 89.9, 97.9, 104.9], "energy_meV_per_formula_unit": [0.0, 4.7, 18.4, 41.5, 65.8, 88.7, 106.7, 111.5, 115.6, 113.0, 121.7, 111.9, 108.8, 98.1, 76.3, 49.5, 27.6, 20.7], "largest_force_left_eV_per_A": 0.25}}, "top": {"r²SCAN+rVV10": {"a_b_c_A": [5.558, 4.992, 5.152], "volume_per_cation_site_A3": 35.74, "by_element": {"Si": {"coordination": 3.2, "bond_A": 1.871, "bader_charge_e": 1.56}, "Hf": {"coordination": 5.7, "bond_A": 2.078, "bader_charge_e": 2.69}, "Zr": {"coordination": 5.6, "bond_A": 2.093, "bader_charge_e": 2.67}, "O": {"coordination": 2.9, "bond_A": 2.08, "bader_charge_e": -1.37}}, "mean_anion_shifts_from_fluorite_A": {"tetragonal_along_a": 0.509, "polar_along_c": 0.024, "antipolar_along_c": 0.328}}, "gap_eV": {"r²SCAN+rVV10": 1.03, "HSE06": 1.41}}}, "across the cation planes": {"motion": "The threefold oxygens go on through a plane of cations, by the Pbcm structure. That moves charge the opposite way to the other two routes.", "barrier_meV_per_formula_unit": {"r²SCAN+rVV10": 140.3, "r²SCAN": 150.4, "PBEsol": 140.7, "LDA": 138.7, "HSE06": 165.5}, "polarisation_uC_per_cm2": {"r²SCAN+rVV10": 68.6, "r²SCAN": 70.0, "PBEsol": 68.4, "LDA": 68.3}, "steepest_slope_as_a_field_there_and_back_MV_per_cm": {"r²SCAN+rVV10": [16.3, 12.2], "r²SCAN": [17.1, 13.3], "PBEsol": [16.8, 12.8], "LDA": [17.6, 12.9]}, "reversed_state's_energy_meV_per_formula_unit": {"r²SCAN+rVV10": 30.8, "r²SCAN": 30.0, "PBEsol": 28.9, "LDA": 29.4}, "r²SCAN+rVV10": {"anions'_mean_travel_against_the_cations_A": 0.704, "effective_charge_of_an_anion_over_that_travel_e": -2.1, "images": {"charge_switched_uC_per_cm2": [0.0, 7.5, 16.7, 26.9, 37.2, 46.9, 55.9, 64.9, 77.4, 89.5, 101.1, 111.5, 120.6, 129.1, 133.8, 137.3], "energy_meV_per_formula_unit": [0.0, 7.9, 31.8, 65.8, 98.7, 122.9, 136.3, 140.4, 132.9, 112.2, 84.5, 58.9, 41.7, 39.8, 44.4, 30.8], "largest_force_left_eV_per_A": 0.06}}, "top": {"r²SCAN+rVV10": {"a_b_c_A": [5.272, 4.956, 5.009], "volume_per_cation_site_A3": 32.72, "by_element": {"Si": {"coordination": 2.1, "bond_A": 1.788, "bader_charge_e": 0.91}, "Hf": {"coordination": 6.1, "bond_A": 2.113, "bader_charge_e": 2.69}, "Zr": {"coordination": 6.1, "bond_A": 2.125, "bader_charge_e": 2.66}, "O": {"coordination": 3.1, "bond_A": 2.101, "bader_charge_e": -1.35}}, "mean_anion_shifts_from_fluorite_A": {"tetragonal_along_a": 0.355, "polar_along_c": 0.582, "antipolar_along_c": 0.614}}, "gap_eV": {"r²SCAN+rVV10": 2.04, "HSE06": 2.57}}}}, "easiest_uniform_route": {"r²SCAN+rVV10": "by the tetragonal structure", "r²SCAN": "by the tetragonal structure", "PBEsol": "by the tetragonal structure", "LDA": "by the tetragonal structure", "HSE06": "by the tetragonal structure"}, "lowest_free_path_found": {"no_result": "PET-MAD would relax an uncompensated vacancy as a charged one, so it searched for a free path with those filled. "}, "changes": {"from": "Hf0.5Zr0.5O2 with Si on 3.12% of the cation sites, stress-free", "the barrier to uniform reversal by the tetragonal structure, in meV per formula unit": {"r²SCAN+rVV10": 11.1, "r²SCAN": 11.4, "PBEsol": 10.5, "HSE06": 11.9, "methods_agree_on_the_sign": "yes"}, "the barrier to uniform reversal across the cation planes, in meV per formula unit": {"r²SCAN+rVV10": -17.8, "r²SCAN": -20.9, "PBEsol": -17.4, "LDA": -14.9, "HSE06": -24.0, "methods_agree_on_the_sign": "yes"}, "the polarisation that reverses by the tetragonal structure, in μC/cm²": {"r²SCAN+rVV10": 1.4, "r²SCAN": 1.0, "PBEsol": 1.8, "LDA": 2.1, "methods_agree_on_the_sign": "yes"}, "the polarisation that reverses across the cation planes, in μC/cm²": {"r²SCAN+rVV10": -3.1, "r²SCAN": -3.2, "PBEsol": -2.9, "LDA": -2.7, "methods_agree_on_the_sign": "yes"}}, "r²SCAN+rVV10_structure_at_the_top_by_the_tetragonal_structure": {"cell_A": [[10.449, 0.0, 0.0], [0.0, 10.127, 0.0], [0.0, 0.0, 10.173]], "fractional_positions": {"Si": "0.9591 0.9386 0.0812", "Hf": "0.0081 0.0099 0.5087; 0.9981 0.2410 0.7697; 0.0063 0.4953 0.5144; 0.9906 0.7406 0.2734; 0.2569 0.2495 0.5102; 0.2556 0.7512 0.5076; 0.4876 0.2532 0.2545; 0.4936 0.2528 0.7527; 0.5069 0.5073 0.0040; 0.5082 0.5057 0.5073; 0.4874 0.7445 0.2578; 0.7440 0.0173 0.7557; 0.7538 0.2517 0.9994; 0.7602 0.2542 0.5071; 0.7513 0.7481 0.0124", "Zr": "0.9932 0.2404 0.2518; 0.0081 0.5078 0.0106; 0.0079 0.7528 0.7605; 0.2440 0.0099 0.2609; 0.2398 0.0061 0.7619; 0.2565 0.2376 0.0047; 0.2397 0.5045 0.2592; 0.2434 0.5003 0.7616; 0.2583 0.7452 0.0016; 0.5109 0.0082 0.0036; 0.5036 0.0038 0.5093; 0.4945 0.7479 0.7530; 0.7299 0.0133 0.2623; 0.7432 0.5023 0.2563; 0.7528 0.5102 0.7589; 0.7613 0.7540 0.5163", "O": "0.1478 0.1445 0.1470; 0.1025 0.1344 0.3880; 0.1439 0.1339 0.6317; 0.1192 0.1372 0.8795; 0.0784 0.4004 0.1634; 0.1621 0.3900 0.4094; 0.0890 0.3884 0.6602; 0.1613 0.3890 0.9111; 0.1389 0.6494 0.1413; 0.1003 0.6280 0.3928; 0.1491 0.6386 0.6403; 0.1074 0.6258 0.8858; 0.1534 0.8819 0.3936; 0.0916 0.8922 0.6471; 0.1608 0.8667 0.8831; 0.3964 0.1164 0.1363; 0.3513 0.1234 0.3869; 0.3951 0.1236 0.6354; 0.3623 0.1122 0.8863; 0.3304 0.3598 0.1571; 0.4108 0.3676 0.4034; 0.3398 0.3642 0.6532; 0.4123 0.3617 0.9032; 0.3922 0.6162 0.1341; 0.3503 0.6242 0.3837; 0.3963 0.6205 0.6315; 0.3599 0.6147 0.8832; 0.3190 0.8631 0.1499; 0.4064 0.8699 0.3944; 0.3440 0.8694 0.6436; 0.4177 0.8605 0.9029; 0.6432 0.1388 0.1281; 0.5982 0.1353 0.3782; 0.6446 0.1405 0.6285; 0.6055 0.1410 0.8786; 0.5827 0.3937 0.1524; 0.6603 0.3915 0.4037; 0.5899 0.3952 0.6539; 0.6617 0.3989 0.9043; 0.6411 0.6364 0.1400; 0.5995 0.6395 0.3892; 0.6482 0.6377 0.6408; 0.6066 0.6441 0.8919; 0.5793 0.8912 0.1573; 0.6613 0.8947 0.4119; 0.5921 0.8955 0.6586; 0.6794 0.9038 0.9139; 0.8964 0.0893 0.1367; 0.8513 0.1189 0.3871; 0.8957 0.1196 0.6363; 0.8506 0.1365 0.8757; 0.8321 0.3458 0.1583; 0.9118 0.3622 0.4028; 0.8409 0.3699 0.6487; 0.9072 0.3770 0.9003; 0.8891 0.6142 0.1357; 0.8496 0.6224 0.3831; 0.9017 0.6221 0.6331; 0.8580 0.6439 0.8807; 0.8300 0.8538 0.1722; 0.9125 0.8600 0.4197; 0.8419 0.8613 0.6798"}}, "notes_on_the_results": {"doubts": ["A force of 0.25 eV/Å is left in the top of the route with the layers changing roles, so its energy isn't given.", "In r²SCAN and LDA, the top of the route with the layers changing roles didn't settle, so it has no value there.", "In LDA the band with the layers changing roles settled on another way than in r²SCAN+rVV10, so its top isn't counted as this route's barrier."]}, "run_times": ["tighter r²SCAN+rVV10 relaxations of the phases in our DFT code, 4 runs (94 atoms): 99 to 231 s each on 8 vCPUs (Intel Xeon).", "one route's r²SCAN+rVV10 relaxations and elastic bands in our DFT code, with starts and steps from PET-MAD, 5 runs (94 atoms): 3,494 to 18,821 s each on 8 vCPUs (AMD EPYC, Intel Xeon).", "a search for paths with PET-MAD, and its r²SCAN+rVV10 saddles in our DFT code, 2 runs: 913 to 1,498 s each on 16 vCPUs (AMD EPYC, Intel Xeon).", "r²SCAN+rVV10 single points in our DFT code, with a search for lower electronic states and Bader charges (94 atoms): 7,161 s on 8 vCPUs (AMD EPYC).", "the phases, bands and saddle relaxed again in r²SCAN, in our DFT code, with steps from PET-MAD (94 atoms): 10,844 s on 8 vCPUs (AMD EPYC 9755).", "tighter r²SCAN relaxations of the phases in our DFT code (94 atoms): 335 s on 8 vCPUs (AMD EPYC 9755).", "r²SCAN single points in our DFT code, with a search for lower electronic states (94 atoms): 878 s on 8 vCPUs (AMD EPYC 9755).", "the phases, bands and saddle relaxed again in PBEsol, in our DFT code, with steps from PET-MAD (94 atoms): 9,686 s on 8 vCPUs (Intel Xeon).", "tighter PBEsol relaxations of the phases in our DFT code (94 atoms): 423 s on 8 vCPUs (Intel Xeon).", "PBEsol single points in our DFT code, with a search for lower electronic states (94 atoms): 246 s on 8 vCPUs (Intel Xeon).", "the phases, bands and saddle relaxed again in LDA, in our DFT code, with steps from PET-MAD (94 atoms): 13,853 s on 8 vCPUs (Intel Xeon).", "tighter LDA relaxations of the phases in our DFT code (94 atoms): 430 s on 8 vCPUs (Intel Xeon).", "LDA single points in our DFT code, with a search for lower electronic states (94 atoms): 611 s on 8 vCPUs (Intel Xeon).", "HSE06 single points in our DFT code, with a search for lower electronic states (94 atoms): 250 s on one H100.", "r²SCAN+rVV10 single points in our DFT code, with a search for lower electronic states and Berry phases (94 atoms): 7,089 s on 8 vCPUs (AMD EPYC).", "r²SCAN single points in our DFT code, with a search for lower electronic states and Berry phases (94 atoms): 3,776 s on 8 vCPUs (AMD EPYC 9755).", "PBEsol single points in our DFT code, with a search for lower electronic states and Berry phases (94 atoms): 1,174 s on 8 vCPUs (Intel Xeon).", "LDA single points in our DFT code, with a search for lower electronic states and Berry phases (94 atoms): 1,151 s on 8 vCPUs (Intel Xeon).", "r²SCAN+rVV10 single points in our DFT code, with a search for lower electronic states (94 atoms): 203 s on 8 vCPUs (AMD EPYC 9755)."]}